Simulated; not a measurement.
{"formula": "Cu2GaAlTe4", "space_group": "I-42m", "property": "lattice thermal conductivity", "of": {"temperature_K": 600}, "method": {"name": "the phonons' Boltzmann equation with three-phonon, four-phonon and isotope scattering, and wave-like tunnelling between branches, on forces from r²SCAN+rVV10", "program": "The DFT code, phono3py 4.13 and FourPhonon 1.3, with our own scripts for the force constants", "known_error": "In our test of r²SCAN near 300 K on 44 crystals that are bonded in three dimensions, it lay typically 13% above single crystals' measured values and 50% above polycrystals', and one in ten was off by a factor of 2."}, "notes": ["Ga and Al are ordered here on sites with like surroundings, over which a real sample may mix them at random. The conductivity is the ordered model's. Scattering by disorder is left out, so the disordered alloy's may be several times lower, above all where it mixes unlike masses.", "The conductivity is a mean over directions, for the perfect lattice as it is at 0 K, whether or not that survives to this temperature.", "The force constants were fitted to the forces in 140 randomly displaced supercells, with Born charges found by perturbation theory with r²SCAN.", "The strongest bonds set the cubic forces' share, which says little of a loosely held atom.", "The carriers' medians are weighted by the heat that each mode carries, and that of the free path needn't be the product of the other two. These medians follow whichever modes still carry the heat, so more scattering can raise them.", "Branches are counted from the lowest at each wavevector.", "The phonons' mesh has 1,210 wavevectors, and a listed mode's share of the heat is that of all its equivalent wavevectors together. The modes nearest Γ also stand for the longer waves that the mesh misses, so their shares, and those of the lowest frequencies, depend on the mesh. The four-phonon rates are sampled at random, so the lifetime and share of a mode that is scattered mostly that way can be far off.", "Tunnelling between branches is in the conductivity, and is left out of the shares of the heat and of the medians.", "The grains' walls are taken to scatter every phonon. The values by axis within one grain have the bulk crystal's tunnelling.", "Wavevectors q are in the reciprocal axes of the conventional cell.", "The values leave out spin–orbit coupling.", "The remaining notes are on the crystal's structure and ground state.", "r²SCAN+rVV10 puts Cu's and Ag's filled d levels too high, so such a compound's gap is typically 0.6 to 1.1 eV too narrow, and can close.", "With spin–orbit coupling a gap in r²SCAN+rVV10 is usually too narrow, so it needn't be nearer the real one than the gap without."], "caution": "Some of these results are doubtful; see the notes after them.", "structure": {"cell": {"a": 5.981, "c": 12.055}, "sites": [["Cu", "4d", 0, 0.5, 0.25], ["Ga", "2a", 0, 0, 0], ["Al", "2b", 0, 0, 0.5], ["Te", "8i", 0.2496, 0.2496, 0.3683]], "relaxed_in": "r²SCAN+rVV10", "starting_structure": "a calculated one from the Alexandria database"}, "values": {"conductivity_W_per_m_K": 5.4, "conductivity_by_axis_W_per_m_K": {"a": 5.8, "b": 5.8, "c": 4.7}, "isotopically_pure_conductivity_W_per_m_K": 5.4, "conductivity_in_100_nm_grains_W_per_m_K": 2.9, "conductivity_by_axis_within_one_100_nm_grain_W_per_m_K": {"a": 3.2, "b": 3.2, "c": 2.4}, "frequency_below_which_heat_is_carried_in_100_nm_grains_cm-1": {"50%": 46, "90%": 98}, "percent_of_heat_by_the_lowest_three_branches_in_100_nm_grains": 63, "lattice_thermal_diffusivity_mm2_per_s": 3.5, "isochoric_heat_capacity_MJ_per_m3_K": 1.52, "heat_carriers": {"median_free_path_nm": 93, "median_speed_km_per_s": 2.0, "median_lifetime_ps": 44, "percent_of_heat_capacity_that_carries_half_the_heat": 0.98}, "frequency_below_which_heat_is_carried_cm-1": {"50%": 34, "90%": 77}, "percent_of_heat_by_frequency_cm-1": {"0 to 20": 24, "20 to 30": 17, "30 to 40": 20, "40 to 50": 14, "50 to 60": 7, "60 to 70": 5, "70 to 80": 5, "80 to 90": 2, "90 to 100": 2, "over 100": 5}, "percent_of_heat_by_branch": {"1": 31, "2": 27, "3": 21, "4": 2, "5": 3, "6": 3, "7 to 24": 13}, "modes_that_carry_the_most_heat": [{"branch": 3, "at": "q = (1/11, 0, 0)", "equivalent_wavevectors": 4, "frequency_cm-1": 19, "speed_km_per_s": 3.8, "lifetime_ps": 150, "percent_of_heat": 4.5}, {"branch": 2, "at": "q = (1/11, 0, 0)", "equivalent_wavevectors": 4, "frequency_cm-1": 13, "speed_km_per_s": 2.5, "lifetime_ps": 290, "percent_of_heat": 3.7}, {"branch": 1, "at": "q = (1/11, 0, 0)", "equivalent_wavevectors": 4, "frequency_cm-1": 12, "speed_km_per_s": 2.5, "lifetime_ps": 260, "percent_of_heat": 3.3}, {"branch": 3, "at": "q = (1/11, 0, 1/5)", "equivalent_wavevectors": 8, "frequency_cm-1": 31, "speed_km_per_s": 4.0, "lifetime_ps": 54, "percent_of_heat": 3.3}, {"branch": 1, "at": "q = (1/11, 0, 1/5)", "equivalent_wavevectors": 8, "frequency_cm-1": 13, "speed_km_per_s": 1.7, "lifetime_ps": 250, "percent_of_heat": 2.8}, {"branch": 3, "at": "q = (0, 0, 1/5)", "equivalent_wavevectors": 2, "frequency_cm-1": 21, "speed_km_per_s": 3.8, "lifetime_ps": 120, "percent_of_heat": 2.1}, {"branch": 3, "at": "q = (1/11, 1/11, 1/5)", "equivalent_wavevectors": 8, "frequency_cm-1": 39, "speed_km_per_s": 4.1, "lifetime_ps": 34, "percent_of_heat": 1.9}, {"branch": 3, "at": "q = (1/11, 1/11, 0)", "equivalent_wavevectors": 4, "frequency_cm-1": 30, "speed_km_per_s": 4.0, "lifetime_ps": 63, "percent_of_heat": 1.9}], "heat_capacity_weighted_anharmonic_linewidth_percent_of_frequency": 2.9, "that_linewidth_without_four_phonon_scattering_percent": 1.1, "cubic_forces_at_classical_thermal_displacements_percent_of_harmonic": 29, "four_phonon_percent_of_heat_carrying_phonons_scattering": 28, "tunnelling_percent_of_conductivity": 2}, "ground_state": {"method": "r²SCAN+rVV10", "program": "dft", "energy_above_hull_meV_per_atom": 9, "magnetic_order": "none"}, "notes_on_the_results": {"notes": ["The conductivity would be 46% higher without four-phonon scattering, and 2% lower in the relaxation-time approximation.", "Our own correction for the longest sound waves, which phono3py's mesh samples poorly, gives 12% of the conductivity.", "Tunnelling isn't calculated again for the mean values without four-phonon scattering, with one isotope of each element and in grains, but is held at 0.12 W/(m K).", "By the fitted force constants, the lowest optical mode at Γ is 57 cm⁻¹, moving the atoms mostly perpendicular to c, with 60% of its kinetic energy on Te, 22% on Cu and 14% on Ga; and the lowest mode of the waves that double the cell, at q = (1/2, 1/2, 0), is 37 cm⁻¹, moving the atoms mostly perpendicular to c, with 61% of its kinetic energy on Te and 39% on Cu. Under 40 cm⁻¹ the fit can be off by tens of cm⁻¹, and can hide a weak instability.", "A separate calculation of its harmonic spectrum, by frozen waves, found no imaginary mode at its own wavevectors."]}, "run_times": {"this_property": ["Drawing of randomly displaced supercells: 1 s on 4 vCPUs (Intel Xeon).", "r²SCAN+rVV10 single point, 116 runs: from 9 s (32 atoms, 2×2×2 k-mesh) to 24 s (40 atoms, 12 k-points) on 16 vCPUs, summing to 28 min.", "r²SCAN+rVV10 single point, 28 runs (24 atoms): from 17 s (9 k-points) to 33 s (12 k-points) on 4 vCPUs (AMD EPYC), summing to 12 min.", "r²SCAN DFPT permittivity and Born charges with their ground state (8 atoms, 200 k-points, further k-points of its own for the field's response): 47 s on 16 vCPUs (AMD EPYC).", "phono3py and FourPhonon, phonon Boltzmann transport with three-phonon scattering and randomly sampled four-phonon processes, after a fit of force constants to given forces (8 atoms, 1,210 three-phonon q-points): 3.2 min on 16 vCPUs (Intel Xeon).", "Together these used 9.2 vCPU-hours."]}}